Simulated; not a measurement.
{"formula": "AgSeS2O8", "space_group": "C2/m", "property": "surface energy and band edges", "of": {"face": "(2 0 -1)", "terminations": ["half a plane of O, with Ag at 0.66 Å beneath it as cut", "half a plane of O, with 2 O at 0.60 Å beneath it as cut"]}, "method": {"name": "r²SCAN+rVV10 on a slab", "program": "dft"}, "notes": ["The cut leaves half of one plane on each side, and a face that ends in a whole plane can have very different values.", "The cut breaks 7.5 Ag–O (2.49 to 2.51 Å) and 1.2 S–O (1.44 Å) bonds per nm², for the two new faces together.", "The slab's two sides differ, so its energy and stress are their means, and any pair of numbers is in the order of the terminations.", "The slab is bare and stoichiometric. A learned potential (PET-OMat) chose its cut and starting positions, from which r²SCAN+rVV10 relaxed it, with its middle held.", "The remaining notes are on the crystal's structure and ground state.", "Where the moments lie on non-metals, the gap in r²SCAN+rVV10 can be far narrower than a hybrid functional's.", "r²SCAN+rVV10 can choose the wrong magnetic order, or give one to a crystal that really has none."], "caution": "Some of these results are doubtful; see the notes after them.", "structure": {"cell": {"a": 8.766, "b": 5.104, "c": 7.324, "beta": 100.25}, "sites": [["Ag", "2a", 0, 0, 0], ["Se", "2c", 0, 0, 0.5], ["S", "4i", 0.3748, 0, 0.263], ["O", "4i", 0.2907, 0, 0.0751], ["O", "4i", 0.2886, 0, 0.4125], ["O", "8j", 0.0148, 0.2608, 0.7162]], "relaxed_in": "r²SCAN+rVV10", "starting_structure": "a calculated one from the Alexandria database", "slab": {"atoms": 120, "thickness_A": 20.2, "surface_cell": {"a": 8.24, "b": 10.21, "gamma": 108.0}}}, "values": {"mean_surface_energy_J_per_m2": null, "ionisation_energy_eV": null, "electron_affinity_eV": null}, "ground_state": {"method": "r²SCAN+rVV10", "program": "dft", "energy_above_hull_meV_per_atom": 111, "magnetic_order": "antiferromagnetic"}, "notes_on_the_results": {"notes": ["More than 3.5 Å below the face, neighbouring atoms move 0.7 Å against each other as the slab relaxes, so it may no longer be a piece of this crystal. So its figures are unreliable, and none is given as a value.", "The remaining notes are on the crystal's structure and ground state.", "The crystal's relaxation moved far from the starting structure.", "The crystal's strongest bonds, judged by their lengths, formed layers before its relaxation, and now form a three-dimensional network."], "on_the_method": {"known_error": "None applies, since it gives no value."}}, "run_times": {"this_property": ["The learned potential PET-OMat, first guess at the structure, which DFT may not use (24 atoms): 8 s on 4 vCPUs (Intel Xeon).", "The learned potential PET-OMat, screening and relaxations of candidate slabs, 4 runs: from 4.5 min (at most 96 atoms, 1 face) to 15 min (at most 96 atoms, 11 faces) on 16 vCPUs (AMD EPYC), summing to 33 min.", "r²SCAN+rVV10 relaxation in a fixed cell, 11 runs (spin-polarised, cell with vacuum): from 3.5 min (96 atoms, 6 k-points, 11 steps) to 22 min (120 atoms, 9 k-points, 27 steps) on 16 vCPUs, summing to 2.0 h.", "r²SCAN+rVV10 single point, 18 runs (spin-polarised): from 13 s (24 atoms, 108 k-points) to 16 min (120 atoms, 42 k-points, cell with vacuum) on 16 vCPUs, summing to 51 min.", "r²SCAN+rVV10 single point with band energies, 7 runs (spin-polarised): from 8 s (24 atoms, 24 k-points, bands at 1 k-point) to 7.7 min (72 atoms, 24 k-points, bands at 29 k-points, cell with vacuum) on 16 vCPUs, summing to 30 min.", "HSE06 single point with band energies (24 atoms, 24 k-points, bands at 2 k-points, spin-polarised): 54 s on 16 vCPUs (AMD EPYC).", "HSE06 single point (96 atoms, 4 k-points, spin-polarised, cell with vacuum): 4.9 min on 16 vCPUs (AMD EPYC).", "Together these used 64 vCPU-hours.", "These runs were for 6 cuts of its faces together."]}}